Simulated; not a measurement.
{"reaction": "SnCl(NMe2)3 → Sn(NMe2)3 + Cl", "what": "Loss of Cl from chlorotris(dimethylamido)tin as a radical, in the gas", "ligands": {"NMe2": "dimethylamido"}, "about": "Each species is calculated as one uncharged molecule in vacuum, in its lowest form found, whatever its form in a real solid, liquid or vapour. Molecules are chosen to fill series, and some have never been made.", "series": ["Loss of Cl from MCl(NMe2)3 as a radical, in the gas", "Loss of X from Sn(NMe2)3X as a radical, in the gas", "Loss of Cl from SnClZ3 as a radical, in the gas", "Loss of Cl from SnClₙ(NMe2)₄₋ₙ as a radical, in the gas"], "method": {"program": "The DFT code, in Gaussian basis sets, with all electrons and scalar relativity (X2C).", "structures": "Shapes, conformers and spins were searched with the learned potential OrbMol-v2. The lowest few of each spin were then relaxed in PBE0-D3(BJ), which also gave the harmonic vibrations. That used x2c-TZVPPall on C and H, and the energies' basis on other atoms.", "energies": "Single points on those structures, each with a search for lower electronic states, in x2c-TZVPPall (quadruple zeta from K on) with added diffuse functions, and with no counterpoise correction. Open shells are unrestricted, and so is a singlet where that lowers it. Each species has the spin that is lowest in ωB97M-V, which is the main method. ωB97M(2) is a double hybrid.", "CCSD(T)": "On restricted Hartree–Fock orbitals, in x2c-TZVPPall, plus MP2's change on going to x2c-QZVPPall with added diffuse functions. Hf to Hg instead have cc-pwCVTZ-PP and cc-pwCVQZ-PP, with core potentials. The valence is correlated, with any shells just under it, and the rest is frozen. It isn't extrapolated to a complete basis.", "thermal_terms": "An ideal gas at 1 bar, of rigid rotors with PBE0-D3(BJ)'s unscaled harmonic vibrations. The entropy of modes under about 100 cm⁻¹ is damped by Grimme's formula. Only one conformer counts, so entropies and free energies of floppy molecules are rough. All the methods share these terms, and the spin–orbit shift.", "charges_and_bond_orders": "Intrinsic charges and spin populations come from the DFT code's own form of intrinsic atomic orbitals, and bond orders are Wiberg–Mayer indices in similar orbitals.", "spin_orbit_coupling": "Its shift is that of self-consistent two-component PBE0, in a triple-zeta basis with spin–orbit core potentials on heavy atoms. A light degenerate radical has its first-order lowering instead, and a free F, Cl or Br atom has its hydride's shift plus that lowering (an atom's from the DFT code's built-in PBE atom)."}, "check_against_measurements": "On 36 measured main-group bond enthalpies (nearly all to H, halogens or alkyls, and none of them to Ga or In), ωB97M-V is off by a mean of 10 kJ/mol (3.1%), and passes the marks that were set beforehand. Its changes between like molecules are 18% off, and 40 of the 40 clear ones have the right sign. The other methods' mean errors are PBE0-D3(BJ) 4.7% on 39, r²SCAN-D4 5.4% on 39, ωB97M(2) 3.3%, CCSD(T) 3.3% on 38. Cases that the two ωB97M functionals were probably fitted to don't count for those.", "check_of_the_search": "Of 139 random reactions that were searched again, with 2.5 times the effort and other random starts, 0 of 263 species and 2 of 32 saddles came out over 4 kJ/mol lower. The largest fall in a barrier was 41 kJ/mol (13%). The reaction enthalpies moved by a mean of 0.1 kJ/mol (0.04%). That leaves out 1 whose repeat hadn't ended.", "products_less_reactants": {"enthalpy_at_298_K_kJ_per_mol": {"ωB97M-V": 378.7, "PBE0-D3(BJ)": 361.6, "r²SCAN-D4": 345.3, "ωB97M(2)": 376.1, "CCSD(T)": 369.7}, "agreement": "The 5 values agree on its sign. They span 33 kJ/mol, or 9% of ωB97M-V's.", "its_parts_kJ_per_mol": {"ωB97M-V electronic energy": 388.5, "spin–orbit shift": -3.8, "PBE0-D3(BJ) zero-point energy": -7.6, "heating to 298 K": 1.6}, "PBE0-D3(BJ)_entropy_at_298_K_J_per_mol_K": 136, "ωB97M-V_Gibbs_energy_at_1_bar_kJ_per_mol": {"298 K": 338, "500 K": 309, "700 K": 279}, "D3(BJ)_dispersion's_part_of_PBE0's_value_kJ_per_mol": 10.8}, "the_broken_bond_in_PBE0-D3(BJ)": {"ligand": "Cl", "distances_Å": {"Sn–Cl": 2.371}, "bond_order": 0.71, "relaxed_force_constant_N_per_m": 177, "ligand's_intrinsic_charge_e": -0.44, "ligand's_Bader_charge_e": -0.63, "electronic_energy_to_part_the_unrelaxed_fragments_kJ_per_mol": 394, "their_relaxation_afterwards_kJ_per_mol": {"the rest": -23, "the ligand": 0}}, "ceilings_on_the_rate": {"method": "A rough ceiling, as no path was searched: the equilibrium constant, times the rate at which the two products would rejoin if every collision of hard spheres 5 Å across did so, and at most kT/h. A barrier to rejoining, a change of spin or the need to line up makes the real rate lower, perhaps by powers of ten. It's the forward rate alone, in the high-pressure limit, so a small molecule at a reactor's pressure can be far slower, and a surface far faster. The rates aren't checked against measurements, and an error of 10 kJ/mol changes one 8-fold at 300 °C. The methods share their entropies, whose error can be tenfold too, and isn't in the spread.", "200 °C": {"log10_of_the_rate_per_s": {"ωB97M-V": -24.7, "PBE0-D3(BJ)": -22.8, "r²SCAN-D4": -21.0, "ωB97M(2)": -24.4, "CCSD(T)": -23.7}, "spread_across_methods_in_powers_of_ten": 3.7, "in_ωB97M-V": {"set_by": "the products' parting", "ΔH_kJ_per_mol": 379, "log10_of_the_prefactor_of_exp(−ΔH/RT)_per_s": 17.1}}, "300 °C": {"log10_of_the_rate_per_s": {"ωB97M-V": -17.4, "PBE0-D3(BJ)": -15.8, "r²SCAN-D4": -14.3, "ωB97M(2)": -17.1, "CCSD(T)": -16.6}, "spread_across_methods_in_powers_of_ten": 3.0, "in_ωB97M-V": {"set_by": "the products' parting", "ΔH_kJ_per_mol": 379, "log10_of_the_prefactor_of_exp(−ΔH/RT)_per_s": 17.1}}, "400 °C": {"log10_of_the_rate_per_s": {"ωB97M-V": -12.2, "PBE0-D3(BJ)": -10.9, "r²SCAN-D4": -9.6, "ωB97M(2)": -12.0, "CCSD(T)": -11.5}, "spread_across_methods_in_powers_of_ten": 2.6, "in_ωB97M-V": {"set_by": "the products' parting", "ΔH_kJ_per_mol": 379, "log10_of_the_prefactor_of_exp(−ΔH/RT)_per_s": 17.2}}}, "species": [{"species": "SnCl(NMe2)3", "name": "chlorotris(dimethylamido)tin", "formula": "C6H18ClN3Sn", "spin": "singlet", "starts_relaxed": {"by the learned potential": 32, "by DFT, until clearly higher": 3}, "in_PBE0-D3(BJ)": {"bonds_to_the_centre": [{"ligand": "Cl", "count": 1, "distances_Å": {"Sn–Cl": 2.371}, "bond_order": 0.71, "relaxed_force_constant_N_per_m": 177, "ligand's_intrinsic_charge_e": -0.44}, {"ligand": "NMe2", "count": 3, "distances_Å": {"Sn–N": 2.006}, "bond_order": 0.82, "relaxed_force_constant_N_per_m": 272, "ligand's_intrinsic_charge_e": -0.33}], "angles_degrees": {"Cl–Sn–N": [109], "N–Sn–N": [110]}, "centre's_charge_e": {"intrinsic": 1.43, "Bader": 2.12}, "dipole_moment_D": 1.81, "highest_filled_level_eV": -6.42, "orbital_gap_eV": 5.61, "zero_point_energy_kJ_per_mol": 647.2, "entropy_at_298_K_J_per_mol_K": 551, "strongest_harmonic_infrared_bands_[cm⁻¹,km/mol]": [[985, 294], [1230, 174], [2965, 280], [2979, 254], [3028, 232]], "atoms_Å": "Sn 0.000 0.000 0.000; Cl 0.737 -1.397 1.768; C -2.736 -0.688 -0.951; N -1.334 -0.996 -1.119; C -1.093 -2.400 -1.363; H -3.210 -1.259 -0.138; H -2.871 0.375 -0.746; H -3.280 -0.922 -1.874; H -1.614 -2.711 -2.277; H -0.028 -2.593 -1.512; H -1.437 -3.048 -0.545; C -1.672 1.485 1.952; N -0.855 1.643 0.771; C -0.099 2.874 0.773; H -2.249 0.559 1.907; H -2.386 2.314 2.022; H -1.089 1.467 2.885; H -0.785 3.730 0.772; H 0.555 2.980 1.652; H 0.520 2.944 -0.124; C 2.820 0.807 -0.457; N 1.573 0.522 -1.130; C 1.760 -0.144 -2.398; H 3.441 1.456 -1.086; H 2.644 1.333 0.484; H 3.406 -0.095 -0.228; H 0.795 -0.361 -2.862; H 2.319 0.508 -3.080; H 2.322 -1.087 -2.314"}}, {"species": "Sn(NMe2)3", "name": "tris(dimethylamido)tin", "formula": "C6H18N3Sn", "spin": "doublet", "⟨S²⟩_in_ωB97M-V": 0.764, "starts_relaxed": {"by the learned potential": 32, "by DFT, until clearly higher": 2}, "in_PBE0-D3(BJ)": {"bonds_to_the_centre": [{"ligand": "NMe2", "count": 3, "distances_Å": {"Sn–N": 2.069}, "bond_order": 0.83, "relaxed_force_constant_N_per_m": 189, "ligand's_intrinsic_charge_e": -0.3}], "angles_degrees": {"N–Sn–N": [101]}, "centre's_charge_e": {"intrinsic": 0.9, "Bader": 1.41}, "centre's_intrinsic_spin_population": 0.34, "dipole_moment_D": 0.36, "highest_filled_level_eV": -5.2, "orbital_gap_eV": 2.3, "zero_point_energy_kJ_per_mol": 639.6, "entropy_at_298_K_J_per_mol_K": 522, "strongest_harmonic_infrared_bands_[cm⁻¹,km/mol]": [[975, 198], [1231, 113], [1449, 114], [2956, 1004], [3004, 256]], "atoms_Å": "Sn 0.000 0.000 0.000; C -1.165 -0.045 2.796; N -1.514 -0.145 1.403; C -2.623 -1.034 1.175; H -0.318 0.631 2.938; H -0.903 -1.011 3.254; H -2.011 0.361 3.367; H -3.508 -0.668 1.715; H -2.440 -2.062 1.525; H -2.865 -1.068 0.112; C -0.984 -2.053 -2.000; N -0.987 -0.644 -1.701; C -0.980 0.171 -2.887; H -1.888 -2.320 -2.564; H -0.982 -2.646 -1.082; H -0.121 -2.371 -2.605; H -0.108 -0.006 -3.536; H -1.872 -0.046 -3.492; H -1.003 1.228 -2.617; C -0.476 2.938 0.684; N 0.031 2.044 -0.324; C 1.142 2.603 -1.050; H 0.277 3.221 1.437; H -0.819 3.870 0.214; H -1.324 2.484 1.197; H 1.509 1.901 -1.802; H 1.992 2.880 -0.407; H 0.827 3.515 -1.575"}}, {"species": "Cl", "name": "chlorine atom", "formula": "Cl", "smiles": "[Cl]", "spin": "doublet", "⟨S²⟩_in_ωB97M-V": 0.752}], "run_times": ["search over shapes, conformers and spins, with the learned potential OrbMol-v2, 2 runs (28 to 29 atoms): 192 to 278 s each on 4 vCPUs (AMD EPYC).", "PBE0-D3(BJ) relaxations and vibrations, in the DFT code, 2 runs (28 to 29 atoms): 373 to 472 s each on 16 vCPUs (AMD EPYC).", "single points in four functionals, with PBE0's charges and bond orders, in the DFT code, 2 runs (28 to 29 atoms): 77 to 173 s each on 16 vCPUs (AMD EPYC).", "PBE0-D3(BJ) relaxations and vibrations, in the DFT code (1 atoms): 5 s on 4 vCPUs (Intel Xeon).", "single points in four functionals, with PBE0's charges and bond orders, in the DFT code (1 atoms): 7 s on 4 vCPUs (Intel Xeon).", "PBE0 single points without and with spin–orbit coupling, in the DFT code, 2 runs (28 to 29 atoms): 39 to 111 s each on 8 vCPUs (AMD EPYC).", "CCSD(T) in a triple-zeta basis, and MP2 in a quadruple-zeta one, in the DFT code (29 atoms): 51 s on one H200.", "CCSD(T) in a triple-zeta basis, and MP2 in a quadruple-zeta one, in the DFT code (28 atoms): 130 s on one H100.", "PBE0 single points without and with spin–orbit coupling, in the DFT code (2 atoms): 3 s on 4 vCPUs (AMD EPYC).", "CCSD(T) in a triple-zeta basis, and MP2 in a quadruple-zeta one, in the DFT code (1 atoms): 4 s on 4 vCPUs (AMD EPYC).", "PBE0-D3(BJ) single points of the two unrelaxed fragments, in the DFT code (28 atoms): 26 s on 8 vCPUs (AMD EPYC)."]}